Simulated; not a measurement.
{"material": "P-6m2 WN(0001) on P-31c Ti₆O(0001)", "family": "joints between two conductors", "design": {"substrate": "Ti6O", "film": "WN", "fit": 1}, "method": "One abrupt interface between two stoichiometric slabs in vacuum, at 0 K, with the film strained to the substrate. Indices are on the axes of each space group's standard setting. Each crystal was relaxed beforehand in r²SCAN+rVV10 in VASP. The learned potential PET-MAD ranked its faces and endings, and with D3 chose the arrangement, and but for magnetic metals and some other magnets set the film's thinning and inner displacements and each slab's far face, which DFT holds as they are. r²SCAN+rVV10 in our DFT code (PAW, 480 eV, dipole correction) relaxed up to 6 Å on each side of the interface, and the same atoms of each slab alone, for up to three pairs of endings. The values are those of the pair with the highest work of separation less the cost of its two cuts, which is the potential's less what the bare slabs gain in DFT.", "check_against_measurements": {"summary": "The works were compared with published values for 30 pairs. The 6 pairs of solid elements, whose values rest on estimated surface energies, were 0.27 J/m² off (root mean square), but the 24 of a metal on a carbide, nitride or boride, mostly measured as liquid drops and then raised by 28% (the median by which the solid metals' calculated surface energies exceed their liquids' measured surface tensions), were 1.3 J/m² too high on average, and their differences hardly beat predicting none (1.15 against 1.26 J/m²). The work functions of 41 faces, nearly all of elements, were 0.31 eV off, and 0.11 eV too low on average. Works between other compounds, and the distance, are unchecked. About a fifth of the library was added after this comparison: most of its magnets, ordered alloys and semimetals, every crystal of over 24 atoms, and those with Pr, Nd or a noble gas.", "properties": {"work of separation": {"bar": "missed, with an error in a change of 1.18 J/m², against a bar of 0.45 and 1.44 for predicting no change", "least_change_taken_as_resolved": "1.45 J/m²"}, "contact potential": {"bar": "missed, with an error in a change of 0.41 eV, against a bar of 0.30 and 0.82 for predicting no change", "least_change_taken_as_resolved": "0.45 eV"}}}, "warnings": ["Nothing tests how far the two crystals would react in time, or whether this interface could be grown. Other faces, endings or oxygen contents can give very different values."], "substrate": {"formula": "Ti6O", "space_group": "P-31c", "lattice_lengths_A": [5.097, 5.097, 9.437], "face": "(0001)", "cells_in_the_ending": 1, "outer_planes_before_relaxing": "Ti₃, Ti₃ at 2.2 Å", "on_the_relaxed_bare_face": "each element's outermost atom lies at a depth of 0.0 Å for Ti and 3.4 Å for O", "bare_work_function_eV": 4.65}, "film": {"formula": "WN", "space_group": "P-6m2", "lattice_lengths_A": [2.845, 2.845, 2.888], "face": "(0001)", "cells_in_the_ending": 1, "outer_planes_before_relaxing": "N, W at 1.4 Å, N at 2.9 Å", "on_the_relaxed_bare_face": "each element's outermost atom lies at a depth of 0.0 Å for N and 1.1 Å for W", "note": "The lattice lengths are the unstrained crystal's, and the bare levels the strained film's.", "bare_work_function_eV": 6.91}, "fit": "3 cells of WN(0001) on 1 of Ti₆O(0001), with [1-100] along [11-20], in 22.5 Å² and 45 atoms; the film is strained by +3.4% and +3.4% in the plane and −2.4% along its normal", "values": {"work_of_separation_J_per_m2": 6.77, "shortest_distance_across_A": 2.17, "contact_potential_eV": 2.26}, "standard_errors": {"work_of_separation_J_per_m2": 0.11, "contact_potential_eV": 0.83, "shortest_distance_across_A": 0.28}, "definitions": {"work_of_separation_J_per_m2": "The energy to part the interface into two relaxed slabs, with the film still strained.", "shortest_distance_across_A": "The shortest distance between an atom of the substrate and one of the film.", "contact_potential_eV": "The film's work function less the substrate's, on the bare faces that join.", "standard_errors": "Rough allowances for tied endings, a field in a slab, charge in r²SCAN's bands or a semimetal's gap on the k-mesh. They aren't statistical, and leave out the method's own error."}, "search": ["the learned potential PET-MAD, with D3's dispersion, relaxed 64 placings of 4 pairs of endings, and has a work of separation of 7.14 J/m² for this one", "Ti₆O ends, before relaxing and in one cell of its face, in Ti₃, Ti₃ at 2.2 Å", "WN ends, before relaxing and in one cell of its face, in N, W at 1.4 Å, N at 2.9 Å"], "other_endings": ["in the same DFT with WN ending in W, N at 1.4 Å, W at 2.9 Å, which ranks 0.20 J/m² behind: contact potential +0.60 eV and work of separation 6.54 J/m², with a bare work function of 5.25 eV for WN and W–Ti nearest across (its joined cell's furthest atom, of N, moved 0.08 Å)", "another pair of endings ties with the first, in this ranking or in the potential's alone, so its values could have come first"], "bonding": "shortest distance across 2.17 Å (N–Ti, the film's atom first); contacts within 1.17 times their covalent radii and 0.7 Å of both atoms' shortest: N–Ti 40.0 per nm² at 2.17 Å", "structure": {"cell_A": [[5.097, 0.0, 0.0], [-2.549, 4.414, 0.0], [0.0, 0.0, 38.4]], "symbols": "O Ti Ti Ti Ti Ti Ti O Ti Ti Ti Ti Ti Ti O Ti Ti Ti Ti Ti Ti W N W N W N W N W N W N W N W N W N W N W N W N", "substrate_atoms": 21, "positions_from_the_learned_potential_A": [[2.54, 1.47, 7.4], [3.36, 2.89, 8.41], [3.37, 0.05, 8.41], [0.9, 1.46, 8.41], [-0.84, 1.48, 10.64], [-0.84, 4.4, 10.63], [1.68, 2.94, 10.63], [-0.0, 2.94, 11.85], [0.83, 1.48, 13.09], [0.85, 4.4, 13.09], [-1.68, 2.95, 13.09], [1.71, 2.93, 15.35], [1.71, 0.02, 15.35], [4.23, 1.47, 15.34], [2.55, 1.48, 16.57], [3.4, 2.93, 17.78], [3.4, 0.02, 17.78], [0.87, 1.48, 17.78], [-0.83, 1.47, 20.04], [1.71, 0.0, 20.04], [1.71, 2.95, 20.04], [0.87, 1.49, 31.0], [0.02, 0.02, 29.58], [0.87, 1.49, 28.27], [0.01, 0.02, 26.8], [0.86, 1.49, 25.41], [0.01, 0.01, 24.06], [0.86, 1.48, 22.64], [0.01, 0.0, 21.35], [-1.68, 2.97, 31.0], [2.57, 1.49, 29.58], [-1.68, 2.96, 28.27], [2.56, 1.49, 26.8], [-1.69, 2.96, 25.41], [2.56, 1.49, 24.07], [-1.69, 2.95, 22.64], [2.56, 1.48, 21.34], [3.42, 0.02, 31.0], [0.02, 2.96, 29.58], [3.42, 0.02, 28.27], [0.01, 2.96, 26.8], [3.41, 0.02, 25.41], [0.01, 2.96, 24.07], [3.41, 0.0, 22.64], [0.01, 2.95, 21.35]], "relaxed_positions_A": [[2.54, 1.47, 7.4], [3.36, 2.89, 8.41], [3.37, 0.05, 8.41], [0.9, 1.46, 8.41], [-0.84, 1.48, 10.64], [-0.84, 4.4, 10.63], [1.68, 2.94, 10.63], [-0.0, 2.94, 11.85], [0.83, 1.48, 13.09], [0.85, 4.4, 13.09], [-1.68, 2.95, 13.09], [1.72, 2.93, 15.34], [1.71, 0.02, 15.34], [4.24, 1.47, 15.34], [2.56, 1.47, 16.57], [3.39, 2.93, 17.79], [3.4, 0.03, 17.79], [0.88, 1.48, 17.79], [-0.84, 1.48, 20.03], [1.71, 0.0, 20.03], [1.71, 2.95, 20.03], [0.86, 1.48, 31.05], [0.01, 0.0, 29.63], [0.87, 1.47, 28.32], [0.01, -0.0, 26.85], [0.86, 1.48, 25.48], [0.01, 0.0, 24.1], [0.86, 1.47, 22.66], [0.01, 0.0, 21.38], [-1.68, 2.95, 31.05], [2.56, 1.47, 29.63], [-1.68, 2.94, 28.32], [2.56, 1.47, 26.85], [-1.69, 2.95, 25.48], [2.56, 1.48, 24.1], [-1.69, 2.94, 22.66], [2.56, 1.47, 21.38], [3.41, 0.01, 31.05], [0.01, 2.94, 29.63], [3.41, 0.0, 28.32], [0.01, 2.94, 26.85], [3.41, 0.01, 25.48], [0.01, 2.95, 24.1], [3.4, 0.0, 22.66], [0.01, 2.95, 21.38]], "largest_force_eV_per_A": 0.058}, "run_times": ["structure search with the learned potential PET-MAD and D3 (45 atoms): 126 s on 16 vCPUs (AMD EPYC).", "r²SCAN+rVV10 relaxation of a slab in our DFT code, 5 runs (21 to 45 atoms): 34 to 111 s each on 16 vCPUs (AMD EPYC, Intel Xeon).", "r²SCAN+rVV10 single point of a slab in our DFT code, 5 runs (21 to 45 atoms): 14 to 112 s each on 16 vCPUs (Intel Xeon)."]}